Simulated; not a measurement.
{"formula": "Cs2Hg3S4", "space_group": "Ibam", "property": "relaxed structure and ground state", "method": {"name": "PBEsol", "program": "VASP 6.6.1", "in_general": "The crystal is relaxed with density functional theory in VASP, a plane-wave PAW code, using PBEsol, a GGA functional, with spin. DFT starts from a learned potential's guess (PET-MAD or PET-OMat) where that lies near the starting structure, and from the starting structure too where the guess goes far. A few collinear magnetic orders are tried wherever a moment survives, and the relaxation keeps the starting symmetry unless such an order lowers it. All this is at 0 K, for perfectly ordered crystals, without zero-point energy, spin–orbit coupling, a Hubbard U or long-range dispersion forces. VASP gives the energies, forces and stresses, and our own optimiser moves the atoms and the cell, with the stress corrected for the finite cutoff."}, "values": {"volume_Å3_per_atom": 28.77, "density_g_per_cm3": 6.39, "formation_energy_eV_per_atom": -0.623, "band_gap_eV": 1.75, "least_direct_gap_eV": 1.77, "magnetic_order": "none"}, "structure": {"cell": {"a": 6.288, "b": 11.573, "c": 14.23}, "sites": [["Cs", "8j", 0.243, 0.3804, 0], ["Hg", "4a", 0, 0, 0.25], ["Hg", "8g", 0, 0.339, 0.25], ["S", "16k", 0.2196, 0.1338, 0.1423]], "relaxed_in": "PBEsol", "starting_structure": "a measured one from the Crystallography Open Database", "before_relaxation": {"space_group": "Ibam", "cell": {"a": 6.278, "b": 11.601, "c": 14.431}, "sites": [["Cs", "8j", 0.2418, 0.3788, 0], ["Hg", "4a", 0, 0, 0.25], ["Hg", "8g", 0, 0.3402, 0.25], ["S", "16k", 0.2205, 0.1316, 0.143]]}}, "measured": ["Measured at 293 K: a = 6.278 Å, b = 11.601 Å and c = 14.431 Å (Islam et al., Chemistry of Materials, 2014; COD 4002165). The relaxed volume is 1.5% smaller. In the measured cell, the relaxed fractional coordinates put every atom within 0.03 Å of its measured place."], "notes_on_the_results": {"notes": ["Relaxed Cs₂Hg₃S₄: space group Ibam, 18 atoms in the primitive cell, 28.77 Å³ per atom, 6.39 g/cm³", "Neighbours: Cs has 8 S at 3.50 to 3.87 Å [CsS₈ cube]. Hg1 has 4 S at 2.58 Å [HgS₄ tetrahedron, angles 106 to 115°]. Hg2 has 4 S (2 at 2.36 and 2 at 3.15 Å, the nearest two 165° apart) [HgS₄, with angles of 82, 95, 96 and 165°]. S has 3 Hg (1 at 2.36, 1 at 2.58 and 1 at 3.15 Å, the nearest two 95° apart) and 4 Cs at 3.50 to 3.87 Å. The shortest Hg–Hg distance is 3.65 Å and Cs–Hg 3.90 Å.", "Formation energy: −0.623 eV per atom, from bcc Cs (space group Im-3m), solid Hg (space group R-3m) and orthorhombic S₈ (space group Fddd).", "Magnetism: no moments survive from a start with parallel spins.", "Band gap (PBEsol): 1.75 eV, indirect, from a point near k = (0, 0.3, 0) to Γ. At their nearest, the two edges' k-points lie 0.16 Å⁻¹ apart. The least direct gap is 1.77 eV, at Γ. Here k is in the reciprocal axes of the conventional cell."]}, "run_times": {"this_calculation": ["VASP, PBEsol single point, 2 runs (18 atoms): 88 s (12 k-points, spin-polarised, light settings) and 1.7 min (45 k-points) on 32 vCPUs.", "The learned potential PET-OMat, finite-difference Hessian to precondition DFT's relaxation (18 atoms): 15 s on 4 vCPUs (AMD EPYC).", "VASP, PBEsol relaxation (18 atoms, 12 k-points, 4 steps): 3.6 min on 32 vCPUs (AMD EPYC).", "VASP, PBEsol single point with band energies (18 atoms, 24 k-points, bands at 70 k-points): 4.8 min on 32 vCPUs (AMD EPYC).", "Together these used 6.2 vCPU-hours."]}}